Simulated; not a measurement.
{"formula": "C8H6BrN", "space_group": "P-1", "property": "orbital make-up of the electronic states", "method": {"name": "r²SCAN+rVV10, with Löwdin's projections of the states", "program": "our DFT code", "known_error": "In our tests on 61 crystals, our DFT code and VASP agreed within 0.05 eV on a centre and 1 point on a share nine times in ten, but another choice of orbitals often changes a share by 10 to 60% of itself, and typically moves a centre by 0.1 eV, or by 0.3 for an early metal's d and 0.7 for a metal's p."}, "notes": ["Our DFT code projects the states on free atoms' orbitals, made orthogonal by Löwdin's method, and our own script averages over energy, so counts and shares are approximate.", "A shell's centre is the mean energy of the middle 80% of its filled states, over all its element's atoms, and its marks are the means around their 10% and 90% points. Its count includes its share of the bonds, so a formally empty shell has one too.", "What a shell has below the lowest energy that is counted, as in the 2s bands of N, O and F, is left out, so its count can be short.", "Energies are from the valence-band top, and states are counted down to −12 eV. A shell may have gaps between its marks, so its centre is a mean and needn't be a level. Weight in a distant band can pull a mark far out, and the centre too.", "The shares of the highest filled and the lowest empty state are means over any states that are degenerate with them. Those within 0.3 eV can differ, since a flatter band nearby can outweigh that state.", "The rest of the states lies in shells that aren't named, such as most elements' outer s, or in no orbital, as between the atoms.", "These states are calculated without spin–orbit coupling, which would split Br 4p.", "The remaining notes are on the crystal's structure and ground state.", "In a crystal of molecules, the gap in r²SCAN+rVV10 was typically 35 to 45% narrower than by G₀W₀ in our tests."], "caution": "The crystal's structure or ground state is in some doubt; see the notes after the results.", "structure": {"cell": {"a": 7.144, "b": 7.736, "c": 8.005, "alpha": 74.05, "beta": 62.63, "gamma": 96.87}, "sites": [["C", "2i", 0.1132, 0.2617, 0.4567], ["C", "2i", 0.1564, 0.2529, 0.1297], ["C", "2i", 0.1732, 0.358, 0.2418], ["C", "2i", 0.2108, 0.3399, 0.9316], ["C", "2i", 0.2452, 0.5537, 0.1507], ["C", "2i", 0.2827, 0.5364, 0.8397], ["C", "2i", 0.2977, 0.6416, 0.9527], ["C", "2i", 0.3385, 0.6234, 0.636], ["H", "2i", -0.0627, 0.1865, 0.5505], ["H", "2i", 0.1014, 0.1009, 0.1985], ["H", "2i", 0.1483, 0.3621, 0.5183], ["H", "2i", 0.2038, 0.1588, 0.4673], ["H", "2i", 0.2003, 0.2584, 0.8442], ["H", "2i", 0.2633, 0.6368, 0.2343], ["N", "2i", 0.3837, 0.6891, 0.469], ["Br", "2i", 0.3931, 0.9066, 0.8313]], "relaxed_in": "r²SCAN+rVV10", "starting_structure": "a measured one from the Crystallography Open Database"}, "values": {"filled_shells": {"C 2p": {"electrons_per_atom": 2.7, "centre_eV": -4.3, "lower_mark_eV": -8.7, "upper_mark_eV": -0.9}, "H 1s": {"electrons_per_atom": 0.7, "centre_eV": -4.86, "lower_mark_eV": -9.2, "upper_mark_eV": -2.6}, "N 2p": {"electrons_per_atom": 3.5, "centre_eV": -2.94, "lower_mark_eV": -4.3, "upper_mark_eV": -1.3}, "Br 4p": {"electrons_per_atom": 5.0, "centre_eV": -1.95, "lower_mark_eV": -5.2, "upper_mark_eV": -0.4}}, "shares_within_0.3_eV_of_the_valence_band_top_percent": {"C 2p": 63, "Br 4p": 27, "N 2p": 8, "H 1s": 1, "the rest": 1}, "shares_within_0.3_eV_of_the_conduction_band_bottom_percent": {"C 2p": 75, "N 2p": 16, "H 1s": 3, "Br 4p": 1, "the rest": 4}, "shares_of_the_highest_filled_state_percent": {"C 2p": 47, "Br 4p": 47, "N 2p": 5, "H 1s": 1}, "shares_of_the_lowest_empty_state_percent": {"C 2p": 75, "N 2p": 16, "H 1s": 3, "Br 4p": 1, "the rest": 5}}, "ground_state": {"method": "r²SCAN+rVV10", "program": "our DFT code", "energy_above_hull_meV_per_atom": 311, "magnetic_order": "none"}, "notes_on_the_results": {"notes": ["The remaining notes are on the crystal's structure and ground state.", "The crystal's relaxation moved far from the starting structure.", "Its volume ends 8% smaller than in the measured structure from which it began. The calculation leaves out thermal and zero-point expansion."]}, "run_times": {"this_property": ["Our DFT code, r²SCAN+rVV10 single point with density of states (32 atoms, 4×4×4 k-mesh, 648-point k-mesh for the density of states): 87 s on 16 vCPUs (Intel Xeon)."]}}